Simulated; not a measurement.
{"formula": "PdAu6", "space_group": "P4/mmm", "property": "Mössbauer parameters", "of": {"nucleus": "197Au"}, "method": {"name": "r²SCAN", "program": "dft", "known_error": "Those of linear gold(I) were 11 to 38% too small, and those of square-planar gold(III) up to 1.9 mm/s off, most of all where the measured one is near zero."}, "notes": ["Spin–orbit coupling is left out, which can move the gradients at and beside Au. In our tests it moved some heavy elements' by next to nothing, and Bi's in Bi₂Se₃ by over half."], "caution": "Some of these results are doubtful; see the notes after them.", "values": {"sites": {"Au1": {"isomer_shift_mm_per_s": null, "quadrupole_splitting_mm_per_s": -1.81, "Vzz_1e21_V_per_m2": -17.0, "asymmetry": 0, "Vzz_axis": "along c"}, "Au2": {"isomer_shift_mm_per_s": null, "quadrupole_splitting_mm_per_s": 0.27, "Vzz_1e21_V_per_m2": 2.53, "asymmetry": 0, "Vzz_axis": "along c"}, "Au3": {"isomer_shift_mm_per_s": null, "quadrupole_splitting_mm_per_s": -1.05, "Vzz_1e21_V_per_m2": -9.86, "asymmetry": 0.17, "Vzz_axis": "at right angles to c"}}}, "structure": {"cell": {"a": 3.994, "c": 8.097}, "sites": [["Pd", "1a", 0, 0, 0], ["Au", "1b", 0, 0, 0.5], ["Au", "1c", 0.5, 0.5, 0], ["Au", "4i", 0, 0.5, 0.2582]], "relaxed_in": "r²SCAN", "starting_structure": "a calculated one from the Alexandria database"}, "ground_state": {"method": "r²SCAN", "program": "dft", "energy_above_hull_meV_per_atom": 51, "magnetic_order": "none"}, "notes_on_the_results": {"notes": ["The parameters are for atoms at rest. Velocities are for the γ ray of 77.3 keV. The splitting has the sign of eQVzz, for the ground level's tabulated quadrupole moment Q of +547 mb (Stone, IAEA, INDC(NDS)-0833, 2021). A site's number counts its element's sites in the structure's order.", "At Au1 the isomer shift comes out as +0.72 mm/s.", "At Au2 the isomer shift comes out as −0.30 mm/s.", "At Au2, a coarser mesh of k-points changes the quadrupole splitting by 0.01 mm/s.", "At Au3 the isomer shift comes out as +0.04 mm/s.", "By Löwdin's projections in the DFT code, Au1's d orbitals hold 9.76 electrons, and dxy + dx²−y² − (dxz + dyz)/2 − dz² is +0.04, with z along the axis of Vzz; Au2's d orbitals hold 9.78 electrons, and dxy + dx²−y² − (dxz + dyz)/2 − dz² is 0.00, with z along the axis of Vzz; Au3's d orbitals hold 9.76 electrons, and dxy + dx²−y² − (dxz + dyz)/2 − dz² is +0.03, with z along the axis of Vzz. These counts move charge from anions to cations, so they compare only between sites with like neighbours, and to about 0.03 electron. A positive imbalance makes Vzz more positive, but uneven p orbitals, which aren't counted, often outweigh it.", "The isomer shift is against a source in Pt, from the density at the nucleus by a straight line that is fitted to the measured shifts of 12 sites. It misses those by nearly a fifth of their range, so the shift isn't given as a value.", "The remaining notes are on the crystal's structure and ground state.", "Another structure of this formula, one from Alexandria in space group R-3m, lies 26 meV per atom below the crystal."]}, "run_times": {"this_property": ["r²SCAN single point with electric field gradients (7 atoms, 3,072 k-points): 59 s on 4 vCPUs (Intel Xeon).", "r²SCAN single point with electric field gradients on a coarser k-mesh as a check (7 atoms, 1,440 k-points): 43 s on 4 vCPUs (Intel Xeon).", "r²SCAN single point (7 atoms, 648 k-points): 22 s on 4 vCPUs (Intel Xeon).", "Together these used 8.3 vCPU-minutes."]}}